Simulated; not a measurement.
{"formula": "Bi4MgO8", "space_group": "P-1", "property": "band gap under pressure", "method": {"name": "r²SCAN, from cells of slightly less and more volume with the shape and atoms relaxed, at 0 K", "program": "dft", "known_error": "In our tests of r²SCAN on nine mostly stiff crystals without moments, the gap's dE/d ln V was on average 1.0 eV from the measured one and its dE/dP 7 meV per GPa, though a soft crystal's error per GPa can be many times that."}, "notes": ["The slopes leave out spin–orbit coupling, which can change them."], "caution": "The crystal's structure or ground state is in some doubt; see the notes after the results.", "structure": {"cell": {"a": 6.262, "b": 6.27, "c": 6.454, "alpha": 110.5, "beta": 111.82, "gamma": 104.56}, "sites": [["Bi", "1a", 0, 0, 0], ["Bi", "1f", 0.5, 0, 0.5], ["Bi", "2i", 0.2978, 0.4944, 0.7212], ["Mg", "1c", 0, 0.5, 0], ["O", "2i", 0.0048, 0.6644, 0.7684], ["O", "2i", 0.0466, 0.8475, 0.2528], ["O", "2i", 0.3984, 0.6381, 0.1327], ["O", "2i", 0.4153, 0.1889, 0.2351]], "relaxed_in": "r²SCAN", "starting_structure": "a calculated one from the Materials Project"}, "values": {"gap_slope_with_pressure_meV_per_GPa": -21.3, "gap_slope_with_log_volume_eV": 1.67, "least_direct_gap_slope_with_log_volume_eV": 1.75, "hydrostatic_bulk_modulus_GPa": 78.3}, "ground_state": {"method": "r²SCAN", "program": "dft", "energy_above_hull_meV_per_atom": 89, "band_gap_eV": 1.09, "band_gap_with_spin_orbit_eV": 1.09, "magnetic_order": "none"}, "notes_on_the_results": {"notes": ["With 2% less and more volume (steps of 0.02 in ln V), and the shape and atoms relaxed, the pressure changes by +1.67 and −1.46 GPa, which is a bulk modulus of 78.3 GPa. Each 1% of volume changes a by 0.37%, b by 0.21% and c by 0.44%, and the angles too.", "The r²SCAN gap changes by −30 meV when squeezed and by +36 meV when stretched, so dE/d ln V is 1.67 eV and dE/dP is −21.3 meV per GPa.", "The least direct gap changes by −33 meV when squeezed and by +37 meV when stretched, so its dE/d ln V is 1.75 eV and its dE/dP is −22.4 meV per GPa.", "The remaining notes are on the crystal's structure and ground state.", "Learned potentials relaxed some other structures of this formula and put them higher, and DFT didn't calculate them, so one may still be lower.", "At its size, the gap in r²SCAN is typically 20 to 40% too narrow, by our tests, and can be under half the real one."]}, "run_times": {"this_property": ["r²SCAN relaxation in a fixed cell, 9 runs (13 atoms, 6×6×6 k-mesh): from 26 s (4 steps) to 49 s (7 steps) on 16 vCPUs (AMD EPYC), summing to 5.9 min.", "r²SCAN single point with band energies, 3 runs (13 atoms, 4×4×4 k-mesh, bands at 101 k-points): 8 to 9 s each on 16 vCPUs (AMD EPYC), summing to 26 s.", "Together these used 1.7 vCPU-hours."]}}